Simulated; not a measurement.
{"formula": "FrK4I5", "space_group": "Immm", "property": "refractive index and optical absorption", "method": {"name": "r²SCAN+rVV10 by independent particles, moved to HSE06's gap, without excitons, local fields, phonons or spin–orbit coupling", "program": "dft", "known_error": "In our tests on 54 crystals with direct gaps over 1.2 eV, it missed the refractive index measured below the gap by 3% on average, while Abbe numbers were about a quarter too high, and absorption near the edge was often only half the measured."}, "notes": ["The onsets rest on HSE06's gap, which is too narrow in such halides, and leave out excitons, which lower a real edge and so take back part of that error. In our tests on five, that gap lay from 1.5 eV under the measured edge of absorption to 0.3 above it.", "The remaining notes are on the crystal's structure and ground state.", "Nearly all the compounds of Fr from which the hull is built are copies of like elements' compounds, so a missing competing phase is likelier than usual.", "The gap of a halide in r²SCAN+rVV10 is typically 25 to 35% too narrow, by our tests.", "With spin–orbit coupling a gap in r²SCAN+rVV10 is usually too narrow, so it needn't be nearer the real one than the gap without."], "caution": "Some of these results are doubtful; see the notes after them.", "structure": {"cell": {"a": 5.027, "b": 7.269, "c": 25.527}, "sites": [["Fr", "2a", 0, 0, 0], ["K", "4i", 0, 0, 0.2066], ["K", "4i", 0, 0, 0.3982], ["I", "2d", 0.5, 0, 0.5], ["I", "4j", 0.5, 0, 0.113], ["I", "4j", 0.5, 0, 0.3024]], "relaxed_in": "r²SCAN+rVV10", "starting_structure": "a guess, made by putting other elements into another crystal's structure, with its cell estimated from like compounds, by learned potentials and a fit to DFT's volumes"}, "values": {"refractive_index_at_long_wavelengths": 1.72, "electronic_permittivity": 2.97, "refractive_index_at_589_nm": 1.76, "birefringence_at_long_wavelengths": 0.005, "birefringence_at_589_nm": 0.006, "abbe_number": 27, "onset_of_direct_absorption_at_1_per_μm_eV": 4.84, "onset_above_band_gap_eV": 0.03, "onset_of_direct_absorption_at_10_per_μm_eV": 5.62, "direct_absorption_at_589_nm_per_μm": 0, "efficiency_of_an_ideal_solar_cell_0.5_μm_thick_by_direct_absorption_percent": 0.0}, "ground_state": {"method": "r²SCAN+rVV10", "program": "dft", "energy_above_hull_meV_per_atom": 31, "magnetic_order": "none"}, "notes_on_the_results": {"notes": ["Every transition is moved up by 0.49 eV, which makes the least direct gap 4.80 eV, as in HSE06. That is also its band gap.", "The transition across r²SCAN+rVV10's least direct gap, at Γ, is allowed: its Kane energy 2|p|²/m is 4.56 eV, as a mean over polarisations (5.8 along a, 7.9 along b and 0.00 along c). That is summed over the 2 transitions within about 0.03 eV of the lowest. Another strong transition lies only 0.04 eV higher, and isn't counted.", "The polarisations' onsets lie close together: their spread, from where one reaches 1 per μm to where all do, is 0.03 eV.", "Up to 12 eV, the mean ε₂, smoothed by 0.1 eV, has peaks of 5.4 at 7.0 eV and 5.1 at 8.6 eV.", "Spin–orbit coupling, which is left out, narrows the least direct gap by 0.34 eV, and may move the onsets by as much."]}, "run_times": {"this_property": ["HSE06 single point with band energies (10 atoms, 15 k-points, bands at 5 k-points): 29 s on 32 vCPUs (Intel Xeon).", "r²SCAN+rVV10 single point with independent-particle optics, 2 runs (10 atoms, 40 k-points): 88 s (1 k-point for the optics, 34 empty bands) and 9.2 min (77 empty bands, k·p interpolation between the k-points) on 4 vCPUs (Intel Xeon).", "Together these used 58 vCPU-minutes."]}}